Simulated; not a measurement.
{"step": "CCHCH2CHCCHCHCO* → CHCHCCHCH2CHC* + CO*", "face": "Pt(111)", "about": "Part of a network of reactions for the thermal atomic layer deposition of Pt on itself. The slab was cut from the crystal at rev-vdW-DF2's lattice (a = 3.954 Å), and is 6.8 Å thick, with its lowest 50% of atoms held. In rev-vdW-DF2's tests of this slab with Cl, CO and an adatom, a finer k-mesh than the energies' moved an energy of adsorption by up to 0.02 eV (1.5%), a wider cell (where the site was the same) by 0.03 eV (1.7%), and more held layers by 0.04 eV (2.7%), where the percentages are of those energies' mean size.", "method": "Plane-wave PAW DFT in our DFT code. rev-vdW-DF2 made the structures and vibrations, from starts that learned potentials proposed, and r²SCAN+rVV10, optB88-vdW and RPBE are single points on those structures. optB88-vdW is close kin to rev-vdW-DF2, so their agreement shows little, and RPBE has no dispersion, so it binds large fragments too weakly. A star marks what is adsorbed. Each fragment is alone in its cell on a clean face, where a film that grows is crowded and rough. Energies are electronic, with no zero-point energy unless they say so. The slab is Pt76, with its lowest 38 atoms held, in a cell of 1.29 nm² by 25 Å, with a dipole correction. Its k-mesh is 2×2 shifted for structures and 3×3 shifted for energies, which are extrapolated from a Gaussian smearing of 0.2 eV. Each energy had a search for lower electronic states. rev-vdW-DF2's also tested for a magnet, and the other methods have spin only where it found one. Wavenumbers are with the slab held still, so by the reduced mass the stretch of a bond to one of its atoms is too low, by up to about half where that atom is much the lighter. Reactants and products are each at their lowest found, and apart, from runs that aren't among those timed here. Atoms count as bonded within 1.22 times the sum of their covalent radii plus 0.1 Å, and hollows of different stacking aren't told apart.", "search": "The learned potential PET-MAD began 18 scans and 40 guesses with the bonds half made, and refined the lowest, which it also tried at 24 other places. Another learned potential climbed from 32 copies of the lowest tops. DFT tried 3 of the lowest paths, and a lower one may exist. Moves between sites and conformers are taken to be faster than the step. One calculator jumped between all these structures, which is the likely cause of any warning on its trajectory's energy.", "known_errors": ["Against 15 barriers of small molecules on Ru, Rh, Ir and NiAl, derived from measurements (three are those of functionals that match molecular beams, one of them RPBE), the mean absolute error was 0.41 eV (46% of the mean size) in rev-vdW-DF2, 0.50 (55%) in r²SCAN+rVV10, 0.35 (39%) in optB88-vdW and 0.16 (18%) in RPBE. On average rev-vdW-DF2 put the 7 from the gas 0.56 eV (77%) too low, the 5 splittings on the surface 0.29 eV (31%) too low and the 3 recombinations 0.28 eV (22%) too high. In rev-vdW-DF2, 29 differences between them of over 0.2 eV (0.87 on average) were 58% off, and 86% had the right sign. So rev-vdW-DF2 missed our pass mark (0.2 eV and 25%, with differences under 50% off and 85% right in sign). RPBE met it. Trends between faces are barely tested. No measured case had a halogen, a precursor or a large ligand, or was on Mo or a silicide.", "A random 162 steps were searched again on PET-MAD alone, about three times as hard and from another seed. In rev-vdW-DF2 its top was over 0.1 eV lower (about 14% of a typical barrier) in 24, and that much higher in 11. Only 10 of the lower ones were converged saddles that lead to the products, and those were at most 0.5 eV lower.", "As a test of the program alone, VASP made r²SCAN+rVV10 single points on the same structures for 1099 steps of smaller fragments without spin. Its barriers differed from our DFT code's by a mean 0.004 eV (0.6% of their mean size), and by at most 0.03."], "outcome": "The top is a saddle that was converged on DFT's forces, with a negative curvature along its mode. DFT relaxations from its two sides gave the structures before and after it. Those could stop at 0.05 eV/Å, so either may be a shelf and no true minimum.", "top_above_the_reactants_eV": {"rev-vdW-DF2": 0.8, "r²SCAN+rVV10": 0.89, "optB88-vdW": 0.72, "RPBE": 0.71, "range": "0.18 eV, 23% of their mean size (0.17 eV without RPBE)"}, "reaction_energy_eV": {"rev-vdW-DF2": -0.61, "r²SCAN+rVV10": -0.74, "optB88-vdW": -0.56, "RPBE": -0.59, "range": "0.18 eV, 29% of their mean size (0.18 eV without RPBE)", "signs": "agree"}, "rates": {"about": "By transition-state theory, at kT/h over the highest in free energy of the top and the two sides, with no tunnelling, diffusion or count of equivalent paths. Where two fragments meet, a constant is per site, and is to be multiplied by both coverages. The adsorbate's atoms vibrate harmonically on a rigid slab, with imaginary modes and those under 50 cm⁻¹ raised to that, which understates the entropy of what is loosely bound.", "°C": [200, 300, 400], "forward": {"rev-vdW-DF2_zero_point_change_to_the_top_eV": -0.09, "rev-vdW-DF2_prefactor_over_the_top_at_300_°C_per_s": "4.1e+13", "log10_rate_constant_per_s": {"rev-vdW-DF2": [5.9, 7.4, 8.4], "r²SCAN+rVV10": [5.0, 6.6, 7.7], "optB88-vdW": [6.8, 8.0, 9.0], "RPBE": [6.9, 8.1, 9.0], "range": [1.9, 1.5, 1.3], "range_without_RPBE": [1.8, 1.4, 1.3]}}, "backward": {"rev-vdW-DF2_zero_point_change_to_the_top_eV": -0.02, "rev-vdW-DF2_prefactor_over_the_top_at_300_°C_per_s": "2.3e+13", "log10_rate_constant_per_s": {"rev-vdW-DF2": [-1.6, 1.1, 2.9], "r²SCAN+rVV10": [-3.9, -0.8, 1.3], "optB88-vdW": [-0.2, 2.2, 3.9], "RPBE": [-0.4, 2.0, 3.7], "range": [3.7, 3.0, 2.6], "range_without_RPBE": [3.7, 3.0, 2.6]}}}, "in_rev-vdW-DF2": {"apart": {"CCHCH2CHCCHCHCO*": "C to 3 Pt; C to 1 Pt (×5); C to 2 Pt", "CHCHCCHCH2CHC*": "C to 3 Pt; C to 1 Pt (×3); C to 2 Pt (×2)", "CO*": "C to 3 Pt"}, "along_the_path": {"before": {"eV_against_the_top_on_the_structures_mesh": -0.57, "parting_C12–C14_Å": 1.53, "bonded": "C to 3 Pt; C to 1 Pt (×5); C to 2 Pt"}, "top": {"eV_against_the_top_on_the_structures_mesh": 0.0, "parting_C12–C14_Å": 1.99, "bonded": "C to 3 Pt; C to 1 Pt (×4); C to 2 Pt"}, "after": {"eV_against_the_top_on_the_structures_mesh": -0.83, "parting_C12–C14_Å": 3.19, "bonded": "C to 3 Pt; C to 1 Pt (×4); C to 2 Pt"}}, "at_the_top": {"bonds_to_the_slab_Å": {"C1–Pt(s)": [1.97, 2.0, 2.11], "C2–Pt(s)": [2.21], "C7–Pt(s)": [2.11], "C9–Pt(s)": [2.07, 2.16], "C12–Pt(s)": [2.03], "C14–Pt(s)": [1.94]}, "own_bonds_Å": {"C1–C2": 1.41, "C2–C4": 1.51, "C4–C7": 1.53, "C7–C9": 1.49, "C9–C10": 1.42, "C10–C12": 1.41, "C14–O15": 1.17}, "bader_charge_e": -0.29, "bader_charges_e": {"C1": -0.25, "C2": -0.03, "C4": 0.06, "C7": -0.02, "C9": -0.15, "C10": 0.01, "C12": -0.1, "C14": 1.0, "O15": -1.09}, "work_function_eV": {"clean": 5.95, "with_it": 5.02}, "d_band_centre_of_the_bonded_atoms_when_clean_eV": -2.18, "largest_move_of_a_slab_atom_Å": 0.2, "wavenumbers_cm-1": "508i 61 128 180 209 223 244 323 334 355 373 411 422 441 470 489 568 588 630 718 785 830 843 892 923 945 970 1019 1093 1158 1169 1187 1216 1243 1307 1364 1372 1401 1845 2847 2949 2971 2981 3027 3036", "structure_Å": "C1 0.00 0.00 1.14; C2 1.01 -0.05 2.13; H3 1.20 0.86 2.71; C4 1.43 -1.34 2.81; H5 0.87 -1.40 3.77; H6 2.49 -1.26 3.07; C7 1.21 -2.65 2.05; H8 1.71 -3.48 2.56; C9 -0.18 -3.00 1.66; C10 -1.31 -3.14 2.52; H11 -1.15 -2.96 3.60; C12 -2.59 -3.51 2.08; H13 -3.43 -3.40 2.78; C14 -2.59 -5.50 2.07; O15 -2.69 -5.99 3.14; Pt(s) 1.81 0.21 0.08; Pt(s) -0.72 -1.57 0.13; Pt(s) -1.00 1.36 0.12; Pt(s) 2.03 -2.62 0.10; Pt(s) -0.21 -4.29 0.04; Pt(s) -2.97 -3.17 0.12; Pt(s) -2.54 -5.93 0.19"}}, "run_times": ["a search for a fragment's poses with the learned potential PET-MAD (91 atoms): 767 s on 16 vCPUs (AMD EPYC).", "a search for a step's saddles with the learned potential PET-MAD (91 atoms): 1,848 s on 16 vCPUs (Intel Xeon).", "rev-vdW-DF2 search for a saddle and its ends in our DFT code, with the learned potential PET-MAD choosing the steps, 2 runs (91 atoms): 506 to 1,020 s each on 16 vCPUs (AMD EPYC).", "rev-vdW-DF2 relaxation of a slab in our DFT code (76 atoms): 85 s on 16 vCPUs (Intel Xeon).", "rev-vdW-DF2 single point on a slab in our DFT code, with a search for lower electronic states, 3 runs (76 to 91 atoms): 26 to 1,023 s each on 16 vCPUs (AMD EPYC, Intel Xeon).", "r²SCAN+rVV10 single point on a slab in our DFT code, with a search for lower electronic states, 2 runs (76 to 91 atoms): 201 to 266 s each on 16 vCPUs (AMD EPYC).", "optB88-vdW single point on a slab in our DFT code, with a search for lower electronic states, 2 runs (76 to 91 atoms): 106 to 154 s each on 16 vCPUs (AMD EPYC, Intel Xeon).", "RPBE single point on a slab in our DFT code, with a search for lower electronic states, 2 runs (76 to 91 atoms): 88 to 98 s each on 16 vCPUs (AMD EPYC, Intel Xeon).", "searches for saddles and their ends with a learned potential, and not DFT (91 atoms): 24 s on one shared H100.", "rev-vdW-DF2 force constants of an adsorbate by finite differences in our DFT code, 3 runs (91 atoms): 838 to 1,483 s each on 16 vCPUs (AMD EPYC, Intel Xeon)."]}